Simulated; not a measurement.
{"formula": "ScCuSi", "space_group": "P6_3/mmc", "property": "band gap", "method": {"name": "HSE06, without phonons or spin–orbit coupling", "program": "dft", "known_error": "In our tests HSE06 closed several narrow gaps, of up to 0.3 eV, and an optical one of 0.75 eV. A zero can also be false where the real crystal has a lower symmetry."}, "values": {"band_gap_eV": 0.0}, "structure": {"cell": {"a": 4.034, "c": 6.767}, "sites": [["Sc", "2a", 0, 0, 0], ["Cu", "2c", "1/3", "2/3", 0.25], ["Si", "2d", "1/3", "2/3", 0.75]], "relaxed_in": "r²SCAN", "starting_structure": "a guess, made by putting other elements into a known structure and scaling its cell"}, "ground_state": {"method": "r²SCAN", "program": "dft", "energy_above_hull_meV_per_atom": 40, "band_gap_eV": 0.0, "magnetic_order": "none"}, "notes_on_the_results": {"notes": ["The remaining notes are on the crystal's structure and ground state.", "The crystal lies 40 meV per atom above another structure of this formula, one from the Materials Project in space group P-62m."]}, "run_times": {"this_property": ["HSE06 single point with band energies (6 atoms, 196 k-points, bands at 6 k-points): 26 s on 16 vCPUs (Intel Xeon)."]}}